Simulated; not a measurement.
{"formula": "Y2Pt3GeSi4", "space_group": "P-4m2", "property": "optical response and colour of a metal", "method": {"name": "r²SCAN", "program": "dft", "known_error": "In our tests on 21 metals, its reflectance near 633 nm missed the measured one by 4 percentage points in the median, but by 19 to 28 in copper, TiN and AuAl₂, and in an earlier test by 38 in VN."}, "notes": ["The spectrum is that of independent particles, without local fields or spin–orbit coupling. The free electrons' damping isn't calculated, but taken as 0.1 eV. The transitions between bands are smeared by 0.1 eV, and their lifetimes, which would smooth peaks and dips, are left out.", "A reflectance is a flat surface's at normal incidence, and the colour is that of its mirror reflection in daylight. They and ε are means over polarisations. The film is free-standing and has that mean ε, and the sunlight is AM1.5G. The sphere is far smaller than the wavelength, and a value for a range is a mean over photon energy.", "The lowest plasmon is taken as the first energy at which ε₁ rises through zero with an ε₂ under 2, or under 5 if that zero is sharp. The strongest peak of energy loss can lie far higher. Over 8 eV ε₁ often grazes zero, so the plasmon can be many eV wide, and another zero could have counted. Its energy hasn't been tested against measurement."], "structure": {"cell": {"a": 4.226, "c": 9.751}, "sites": [["Y", "2g", 0, 0.5, 0.2537], ["Pt", "1a", 0, 0, 0], ["Pt", "2g", 0, 0.5, 0.6221], ["Ge", "1b", 0.5, 0.5, 0], ["Si", "1c", 0.5, 0.5, 0.5], ["Si", "1d", 0, 0, 0.5], ["Si", "2g", 0, 0.5, 0.8631]], "relaxed_in": "r²SCAN", "starting_structure": "a calculated one from the Alexandria database"}, "values": {"unscreened_plasma_energy_of_free_electrons_eV": 4.24, "least_unscreened_plasma_energy_over_polarisations_eV": 2.72, "polarisation_of_plasmon_and_onset": "across c", "lowest_plasmon_eV": 17.77, "interband_onset_eV": null, "reflectance_percent": {"450 nm": 50, "550 nm": 52, "633 nm": 52, "650 nm": 51}, "permittivity_at_633_nm": {"ε1": 4.1, "ε2": 20}, "interband_ε2": {"0.5 eV": 63, "0.75 eV": 41, "1 eV": 26, "1.25 eV": 22, "1.5 eV": 20, "2 eV": 20, "3 eV": 16, "5 eV": 8.6}, "colour_CIELAB": {"L*": 77, "a*": 1, "b*": 1, "C*": 1}, "sunlight_absorbed_by_an_opaque_piece_percent": 43, "daylight_through_a_10_nm_film_percent": 23, "width_of_hyperbolic_range_eV": 0.0, "absorption_of_a_small_sphere_in_water_um2_per_um3": {"400 to 700 nm": 14, "700 to 1350 nm": 5.9}, "mean_interband_ε2_from_800_to_2500_nm": 31}, "ground_state": {"method": "r²SCAN", "program": "dft", "energy_above_hull_meV_per_atom": 49, "magnetic_order": "none"}, "notes_on_the_results": {"notes": ["The free electrons' plasma energy is 4.24 eV (4.8 across c and 2.7 along c). The plasmon is given for light polarised across c, where the crystal conducts best. That polarisation's ε₁ first rises through zero at 1.81 eV, but with an ε₂ of 18 that is too damped to count as a plasmon. The lowest zero that is sharp, or has little loss, is the plasmon at 17.77 eV.", "For light polarised across c, the ε₂ of the transitions between bands is already over 1 at 0.3 eV, the lowest energy that is looked at, so no onset is given. A clear window, in which it stays under 1 just above the plasmon, is looked for only where the plasmon lies under 5 eV.", "At 633 nm, depending on the polarisation, it reflects 53% across c and 49% along c, a contrast of 4 points.", "The absorption of a small sphere of it in water has no strong, clear peak between 0.5 and 5 eV, but rises to 59 μm² per μm³ by 5 eV. The sphere's plasmon needs ε₁ near −3.5 and a small ε₂.", "From 0.91 eV to 1.80 eV, ε₁ is negative for one polarisation and positive for another, and that is the widest of several such stretches. But to count as hyperbolic it has to be larger in size than ε₂ in both, and no such range is 0.05 eV wide. Within that stretch it comes nearest at 1.28 eV, where ε is −7.6 + 24i across c and 6.4 + 21i along c."]}, "run_times": {"this_property": ["r²SCAN single point with independent-particle optics (10 atoms, 384 k-points, 192-point k-mesh for the optics, 131 bands, k·p interpolation between the k-points): 64 s on 4 vCPUs (AMD EPYC)."]}}